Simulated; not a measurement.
{"step": "Ni(tmeda)Cl2* + H* → Ni(tmeda)Cl* + HCl*", "covered_by": "H*, 18 in the cell, or 11.0 a nm²", "abbreviations": {"tmeda": "tetramethylethylenediamine, C6H16N2"}, "face": "NiAl(110)", "about": "Part of a network of reactions for the thermal atomic layer deposition of NiAl on itself. The slab was cut from the crystal at rev-vdW-DF2's lattice (a = 2.881 Å), and is 6.2 Å thick, with its lowest 50% of atoms held and Al and Ni outermost. In rev-vdW-DF2 it had the lowest surface energy of 8 endings of 5 low-index faces that aren't polar, each in its smallest cell, at chemical potentials midway between those of the film's equilibria with its two neighbouring solids. In rev-vdW-DF2's tests of this slab with Cl, CO and an adatom, a finer k-mesh than the energies' moved an energy of adsorption by up to 0.02 eV (1.2%), a wider cell (where the site was the same) by 0.01 eV (1.1%), and more held layers by 0.04 eV (2.9%), where the percentages are of those energies' mean size.", "method": "Plane-wave PAW DFT in our DFT code. rev-vdW-DF2 made the structures and vibrations, from starts that learned potentials proposed, and r²SCAN+rVV10, optB88-vdW and RPBE are single points on those structures. optB88-vdW is close kin to rev-vdW-DF2, so their agreement shows little. RPBE has no dispersion, so it binds large fragments too weakly, to the slab and to each other. A star marks what is adsorbed. Energies are electronic, with no zero-point energy unless they say so. PET-MAD ran with D3 dispersion. The slab is Al56Ni56, with its lowest 56 atoms held, in a cell of 1.64 nm² by 27.5 Å, with a dipole correction. Its k-mesh is 2×2 shifted for structures and 3×3 for energies, which are extrapolated from a Gaussian smearing of 0.2 eV. Each energy had a search for lower electronic states. rev-vdW-DF2's also tested for a magnet, and the other methods have spin only where it found one. In a bond or a structure the slab's atoms are marked (s) and the layer's (l), and z is from the slab's highest atom under the layer alone. Atoms count as bonded within 1.22 times the sum of their covalent radii plus 0.1 Å, and hollows of different stacking aren't told apart. Wavenumbers are with the slab held still, so by the reduced mass the stretch of a bond to one of its atoms is too low, by up to about half where that atom is much the lighter. The layer is held still too, so the stretch of a heavy atom's bond to one of its light atoms can be several times too low. The layer's copies are spectators, and whatever the equation names is added to them. Every structure has that same count, which stay whole on the slab but are arranged anew, and its energy is taken against the layer alone, as its own search arranged it, which needn't be the lowest way. What is added can squeeze the spectators into the rest of a small cell, which can cost more than on a wide face at this coverage. Only a metal atom that is added, bare or in a complex, may bond to spectators, and not if one of its ligands is their like. Any other bond to one counts as another species, and so as another step. Whether such a layer would form, or last at a process's temperature, isn't tested here. Each reactant and product is at its lowest found, in a cell of its own with the whole layer. But Ni(tmeda)Cl2* was sought by landing the free molecule, so a lower form may lie behind a barrier. A path may pass through such a form, and the values still count from the given one.", "the_layer_alone_in_rev-vdW-DF2": {"copies_by_their_bonds": {"H to 1 Al and 2 Ni": 13, "H to 1 Al and 1 Ni": 3, "H to 2 Al and 1 Ni": 2}}, "search": "The learned potential PET-MAD began 36 scans and 80 guesses with the bonds half made, tried tops in 32 further arrangements of the spectators, and refined the lowest. DFT tried 3 of its lowest paths, and a lower one may exist. Moves between sites, of the spectators too, are taken to be faster than the step.", "known_errors": ["Against 15 barriers of small molecules on Ru, Rh, Ir and NiAl, derived from measurements (three are those of functionals that match molecular beams, one of them RPBE), the mean absolute error was 0.41 eV (46% of the mean size) in rev-vdW-DF2, 0.50 (55%) in r²SCAN+rVV10, 0.35 (39%) in optB88-vdW and 0.16 (18%) in RPBE. On average rev-vdW-DF2 put the 7 from the gas 0.56 eV (77%) too low, the 5 splittings on the surface 0.29 eV (31%) too low and the 3 recombinations 0.28 eV (22%) too high. In rev-vdW-DF2, 29 differences between them of over 0.2 eV (0.87 on average) were 58% off, and 86% had the right sign. So rev-vdW-DF2 missed our pass mark (0.2 eV and 25%, with differences under 50% off and 85% right in sign). RPBE met it. Trends between faces are barely tested. No measured case had a halogen, a precursor or a large ligand, or was on Mo or a silicide.", "In all 26 whole reactions that were checked against tabulated enthalpies (of metal halides, carbonyls and RuO₄), all four methods put the way from the gaseous precursor to the film too far uphill, by a mean 1.6 to 1.9 eV a molecule (47% to 57% of the mean size). Their spread doesn't show this error, and how it's shared among the steps is unknown.", "That check is of clean faces. Among spectators only two values were checked, water's binding among O on Ru and CO's barrier to burning among O on Rh (with 0.44 of a layer, against the measured 0.5), and the mean absolute error was 0.18 eV (20% of the mean size) in rev-vdW-DF2, 0.33 (37%) in r²SCAN+rVV10, 0.18 (21%) in optB88-vdW and 0.27 (30%) in RPBE. These are too few for a pass.", "A lower arrangement may exist. A fragment that is no step's reactant has seldom had such a start.", "Of 161 random states and tops on covered faces, a search twice as long from another seed found one lower by over 0.1 eV for 29 (18%), by 1.12 eV at most, and only a higher one for 25. It found one for 1 of the 2 that had none.", "In 14 random cases with no spin in the narrower cells, VASP's r²SCAN+rVV10 gave the saddles' heights over their two ends within 0.008 eV of this program's on average (1.0% of their mean size), and 0.04 eV at worst."], "outcome": "The top is a saddle that was converged on DFT's forces, with a negative curvature along its mode. DFT relaxations from its two sides gave the structures before and after it. Those could stop at 0.05 eV/Å, so either may be a shelf and no true minimum.", "top_above_the_reactants_eV": {"covered": {"rev-vdW-DF2": 1.25, "r²SCAN+rVV10": 1.77, "optB88-vdW": 1.33, "RPBE": 1.04, "range": "0.73 eV, 54% of their mean size (0.52 eV without RPBE)"}}, "rates": {"about": "By transition-state theory, at kT/h over the highest in free energy of the top and the two sides, with no tunnelling, diffusion or count of equivalent paths. Where two fragments meet, a constant is per site, and is to be multiplied by both coverages. The adsorbate's atoms vibrate harmonically on a rigid slab, with imaginary modes and those under 50 cm⁻¹ raised to that, which understates the entropy of what is loosely bound. They leave out the layer's own vibrations and the entropy of its arrangements. The products apart have no energy here, so no rise to them is counted.", "°C": [200, 300, 400], "forward": {"rev-vdW-DF2_zero_point_change_to_the_top_eV": -0.06, "rev-vdW-DF2_prefactor_over_the_top_at_300_°C_per_s": "9.7e+12", "log10_rate_constant_per_s": {"rev-vdW-DF2": [0.3, 2.6, 4.2], "r²SCAN+rVV10": [-5.2, -2.0, 0.3], "optB88-vdW": [-0.5, 1.9, 3.6], "RPBE": [2.5, 4.4, 5.7], "range": [7.7, 6.4, 5.4], "range_without_RPBE": [5.5, 4.6, 3.9]}}}, "in_rev-vdW-DF2": {"apart": {"Ni(tmeda)Cl2*": "Cl to 1 Al (×2); Ni to a spectator's H", "H*": "H to 1 Al and 2 Ni"}, "along_the_path": {"before": {"eV_against_the_top_on_the_structures_mesh": -0.64, "parting_Ni1–Cl26_Å": 2.57, "forming_Cl26–H28_Å": 2.45, "bonded": "Cl to 1 Al (×2); H to 2 Al and 1 Ni; Ni to a spectator's H"}, "top": {"eV_against_the_top_on_the_structures_mesh": 0.0, "parting_Ni1–Cl26_Å": 3.48, "forming_Cl26–H28_Å": 1.75, "bonded": "Cl to 1 Al; H to 1 Ni; Ni to a spectator's H"}, "after": {"eV_against_the_top_on_the_structures_mesh": -0.18, "parting_Ni1–Cl26_Å": 4.09, "forming_Cl26–H28_Å": 1.33, "bonded": "Cl to 1 Al; Ni to a spectator's H"}}, "at_the_top": {"bonds_to_the_slab_Å": {"Cl27–Al(s)": [2.33], "H28–Ni(s)": [1.69]}, "own_bonds_Å": {"Ni1–N6": 1.98, "C2–N6": 1.49, "N6–C7": 1.48, "N6–C11": 1.49, "C11–C14": 1.51, "Ni1–N17": 2.1, "C14–N17": 1.48, "N17–C18": 1.48, "N17–C22": 1.48, "Ni1–Cl27": 2.19}, "bader_charge_e": -0.49, "bader_charges_e": {"Ni1": 0.6, "C2": 0.28, "N6": -0.92, "C7": 0.27, "C11": 0.3, "C14": 0.31, "N17": -0.93, "C18": 0.28, "C22": 0.31, "Cl26": -0.59, "Cl27": -0.71}, "work_function_eV": {"the_layer_alone": 4.53, "with_it": 3.4}, "wavenumbers_cm-1": "343i 33 39 56 57 70 82 102 108 122 134 182 188 206 210 226 245 250 268 272 282 286 297 330 383 400 432 444 465 497 590 629 753 760 788 924 937 973 993 999 1031 1045 1075 1084 1107 1146 1170 1193 1218 1228 1264 1268 1334 1369 1383 1393 1410 1414 1418 1425 1428 1434 1435 1443 1447 1448 1459 1461 2890 2895 2898 2899 2906 2916 2975 2986 3004 3007 3009 3017 3032 3043 3053 3060", "to_the_nearest_spectators_Å": ["Ni1–H(l) 1.57", "H28–H(l) 2.14", "H28–H(l) 2.24"], "structure_Å": "Ni1 0.00 0.00 2.94; C2 -1.98 1.88 3.59; H3 -1.13 2.42 4.02; H4 -2.91 2.18 4.10; H5 -2.06 2.16 2.53; N6 -1.78 0.41 3.69; C7 -2.94 -0.26 3.06; H8 -2.99 0.01 1.99; H9 -2.81 -1.35 3.12; H10 -3.88 0.05 3.55; C11 -1.73 -0.03 5.11; H12 -2.61 0.37 5.66; H13 -1.80 -1.13 5.10; C14 -0.44 0.43 5.74; H15 -0.36 0.05 6.78; H16 -0.40 1.52 5.79; N17 0.70 -0.04 4.92; C18 1.03 -1.45 5.24; H19 1.87 -1.77 4.62; H20 1.31 -1.54 6.31; H21 0.18 -2.10 5.02; C22 1.88 0.81 5.19; H23 2.74 0.44 4.63; H24 2.12 0.80 6.27; H25 1.67 1.84 4.88; Cl26 -1.13 -3.29 2.93; Cl27 2.04 -0.39 2.24; H28 -0.90 -3.55 1.22; Al(s) 2.02 -0.32 -0.09; Ni(s) -0.38 -4.37 -0.17; H(l) -0.58 0.01 1.48; H(l) 1.11 -3.98 0.63; H(l) -1.22 -5.71 0.67"}}, "notes": ["Some of the clean face's values are from a cell of another width."], "run_times": ["a search for a fragment's layers with the learned potential PET-MAD (151 atoms): 2,914 s on 16 vCPUs (AMD EPYC).", "anneals by molecular dynamics, and relaxations with a learned potential, and not DFT (130 atoms): 34 s on one shared H100.", "relaxations with a learned potential, and not DFT (130 atoms): 1 s on one shared H100.", "rev-vdW-DF2 relaxation of a slab in our DFT code, 4 runs (130 atoms): 80 to 413 s each on 16 vCPUs (AMD EPYC, Intel Xeon).", "rev-vdW-DF2 single point on a slab in our DFT code, with a search for lower electronic states, 3 runs (130 atoms): 43 to 1,575 s each on 16 vCPUs (AMD EPYC, Intel Xeon).", "a search for a fragment's poses with the learned potential PET-MAD (139 atoms): 612 s on 16 vCPUs (AMD EPYC).", "a search for a step's saddles with the learned potential PET-MAD, 2 runs (140 to 158 atoms): 5,112 to 6,933 s each on 16 vCPUs (AMD EPYC, Intel Xeon).", "a search for a fragment's poses among spectators with the learned potential PET-MAD (157 atoms): 668 s on 16 vCPUs (AMD EPYC).", "rev-vdW-DF2 search for a saddle and its ends in our DFT code, with the learned potential PET-MAD choosing the steps (158 atoms): 1,417 s on 16 vCPUs (AMD EPYC).", "r²SCAN+rVV10 single point on a slab in our DFT code, with a search for lower electronic states, 2 runs (130 to 158 atoms): 519 to 1,024 s each on 16 vCPUs (Intel Xeon).", "optB88-vdW single point on a slab in our DFT code, with a search for lower electronic states, 2 runs (130 to 158 atoms): 133 to 221 s each on 16 vCPUs (Intel Xeon).", "RPBE single point on a slab in our DFT code, with a search for lower electronic states, 2 runs (130 to 158 atoms): 71 to 240 s each on 16 vCPUs (AMD EPYC, Intel Xeon).", "a run of our DFT code that needed more memory (158 atoms): 704 s on 16 vCPUs (Intel Xeon).", "rev-vdW-DF2 single point on a slab in our DFT code, with a search for lower electronic states (158 atoms): 235 s on 32 vCPUs (AMD EPYC).", "rev-vdW-DF2 force constants of an adsorbate by finite differences in our DFT code, 5 runs (158 atoms): 777 to 1,571 s each on 16 vCPUs (AMD EPYC, Intel Xeon)."]}